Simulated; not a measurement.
{"formula": "BaSrGaGe", "space_group": "Amm2", "property": "plasma frequency and Fermi velocity", "method": {"name": "r²SCAN", "program": "The DFT code and BoltzTraP2 26.3.1", "known_error": "In our tests on 28 metals, its plasma frequencies missed the measured ones by 13% in the median and were mostly too high, most of all in the magnets Fe and FeSn, at 1.7 and 2.6 times the measured."}, "notes": ["BoltzTraP2 interpolated the bands from 696 irreducible k-points. The sums over the Fermi surface are at 300 K, without spin–orbit coupling. The plasma frequency is Drude's, unscreened. All electrons are taken to have one mean free path λ, which isn't calculated. Correlations that make electrons heavier are left out."], "values": {"plasma_frequency_eV": 1.99, "rms_fermi_velocity_1e5_m_per_s": 3.44, "resistivity_times_mean_free_path_1e-16_ohm_m2": 43.5, "lowest_plasma_frequency_eV": 0.73, "highest_plasma_frequency_eV": 2.88, "resistivity_times_mean_free_path_along_best_axis_1e-16_ohm_m2": 21.2, "resistivity_times_mean_free_path_along_worst_axis_1e-16_ohm_m2": 258}, "structure": {"cell": {"a": 4.339, "b": 4.827, "c": 12.409}, "sites": [["Ba", "2a", 0, 0, 0], ["Sr", "2b", 0.5, 0, 0.2756], ["Ga", "2a", 0, 0, 0.7076], ["Ge", "2b", 0.5, 0, 0.5848]], "relaxed_in": "r²SCAN", "starting_structure": "a calculated one from the Alexandria database"}, "ground_state": {"method": "r²SCAN", "program": "dft", "energy_above_hull_meV_per_atom": 45, "magnetic_order": "none"}, "notes_on_the_results": {"notes": ["The plasma frequency is 2.88 eV along b, 1.75 along a and 0.73 along c, with a root mean square of 1.99. On their own k-mesh, these sums have 0.42 states per eV and atom at the Fermi level.", "The resistivity times λ is 21.2 × 10⁻¹⁶ Ω m² along b, 55.4 along a and 258 along c, with a harmonic mean of 43.5."]}, "run_times": {"this_property": ["r²SCAN single point with band energies, 4 runs (4 atoms, 336 k-points): from 19 s (bands at 106 k-points) to 25 s (bands at 320 k-points) on 4 vCPUs (AMD EPYC), summing to 90 s.", "r²SCAN single point with band energies (4 atoms, 336 k-points, bands at 696 k-points): 13 s on 16 vCPUs (AMD EPYC).", "BoltzTraP2, band interpolation and Boltzmann transport, 3 runs (4 atoms, 3 bands): from 3 s (106 irreducible k-points) to 4 s (696 irreducible k-points) on 4 vCPUs, summing to 10 s.", "Together these used 10 vCPU-minutes."]}}